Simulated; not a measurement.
{"material": "amorphous Ti₅₂Ga₄₈ oxide", "nominal_atomic_percent": {"Ga": 17.39, "O": 63.77, "Ti": 18.84}, "how_its_cells_were_made": "The learned potential PET-MAD-S 1.6 cooled 6 melts of about 101 atoms (starting temperature 3000 to 3500 K) at 65 to 76 K/ps, with its pressure corrected to DFT's, to 45% of their starting temperature, and then to 300 K in a few ps. VASP, in r²SCAN+rVV10 without spin, then relaxed each glass's atoms and volume at 0 K. Springs kept the hot anions from pairing. So fast a quench leaves more disorder than a real glass has, and the composition may really crystallise or unmix.", "cell": "Number 2 of 6. One cell's values scatter about the glass's.", "atoms_in_the_cell": {"Ga": 18, "O": 65, "Ti": 19}, "structure": {"method": "A learned potential's quench, last relaxed in r²SCAN+rVV10 by our DFT code.", "cubic_cell_side_angstrom": 10.69, "positions_angstrom": {"Ga": [[10.22, 2.67, 3.94], [0.21, 4.9, 1.68], [3.2, 6.57, 1.95], [2.82, 8.52, 3.96], [8.51, 8.64, 7.37], [7.24, 6.37, 9.29], [0.6, 9.72, 5.71], [10.43, 7.23, 5.28], [5.19, 10.42, 9.88], [5.28, 8.07, 7.6], [4.61, 5.08, 7.43], [6.3, 7.51, 0.99], [2.22, 9.65, 0.73], [8.92, 2.83, 1.3], [10.28, 0.19, 1.27], [5.11, 6.39, 4.07], [2.41, 6.52, 9.53], [9.07, 3.16, 6.64]], "O": [[8.83, 5.7, 10.09], [6.64, 5.07, 3.75], [9.42, 6.19, 4.28], [8.39, 6.83, 7.76], [2.15, 8.32, 9.87], [8.73, 2.06, 4.97], [10.45, 1.74, 8.44], [1.04, 8.29, 4.57], [9.62, 8.8, 5.91], [8.01, 2.0, 7.71], [0.05, 3.32, 5.72], [4.43, 9.47, 8.46], [3.47, 5.91, 0.18], [10.57, 6.61, 1.28], [9.35, 1.33, 2.6], [4.67, 1.47, 9.12], [10.32, 7.75, 9.43], [6.45, 3.63, 9.51], [7.16, 3.15, 1.75], [0.99, 5.37, 9.18], [9.38, 9.9, 8.45], [1.94, 2.43, 10.06], [7.53, 7.97, 10.2], [4.3, 8.46, 6.06], [1.41, 9.4, 7.36], [6.28, 2.36, 4.25], [9.81, 4.17, 8.08], [5.08, 5.42, 5.7], [5.08, 6.77, 2.21], [1.28, 2.63, 3.15], [6.3, 0.86, 2.2], [3.81, 1.17, 2.83], [5.4, 3.26, 6.97], [3.01, 6.2, 7.7], [9.17, 1.31, 0.1], [0.51, 0.79, 5.2], [3.75, 10.67, 0.5], [0.22, 6.41, 6.85], [3.31, 6.75, 3.94], [0.8, 10.42, 10.41], [1.26, 0.05, 2.24], [5.64, 6.43, 8.26], [6.89, 0.52, 9.34], [7.9, 7.15, 1.96], [6.78, 8.96, 6.91], [6.58, 7.59, 4.54], [2.66, 10.19, 4.9], [3.94, 4.12, 8.94], [9.53, 9.24, 1.18], [9.65, 3.97, 2.72], [2.19, 4.93, 5.38], [5.08, 0.2, 6.02], [2.69, 2.34, 5.08], [10.37, 3.65, 0.31], [2.63, 8.39, 2.02], [7.77, 4.34, 6.1], [1.94, 5.07, 2.36], [4.3, 3.92, 3.49], [2.62, 1.04, 7.44], [5.67, 9.26, 0.75], [7.4, 10.28, 4.46], [6.19, 5.83, 0.09], [4.56, 3.28, 0.97], [1.77, 3.4, 7.68], [4.79, 9.35, 3.59]], "Ti": [[4.9, 10.38, 2.07], [6.27, 3.94, 5.32], [5.56, 2.69, 2.41], [1.58, 5.22, 7.0], [2.19, 0.97, 3.57], [3.1, 2.39, 8.78], [3.62, 10.21, 6.7], [0.65, 9.2, 9.02], [5.97, 9.37, 5.14], [2.58, 4.0, 3.82], [7.69, 1.18, 3.74], [9.25, 7.62, 0.55], [4.93, 4.55, 10.5], [0.36, 3.21, 9.29], [7.8, 6.47, 3.64], [9.87, 5.97, 8.66], [1.42, 2.05, 6.28], [8.74, 0.82, 9.04], [6.24, 2.31, 8.4]]}}, "density": {"method": "The volume that VASP's r²SCAN+rVV10 gave after the learned potential's quench.", "known_error": "It was 4% from the measured density (root mean square) in 45 oxide glasses and dense films.", "g_per_cm3": 4.36}, "thermal_conductivity": {"method": "Calculated by the harmonic theory of Allen and Feldman, in r²SCAN+rVV10 without spin, by our plane-wave PAW DFT code. That relaxed the cell's atoms again at its volume, to 0.003 eV/Å, and found its force constants by perturbation theory, at 500 eV and Γ. They were interpolated to 4×4×4 wavevectors, with the long-ranged forces of the Born charges. A mode's diffusivity sums its couplings to the others by the heat flux, and we gave that sum's delta function a Gaussian's standard deviation of 1.2 meV, which is four spacings of the lower half of the modes. The modes have Bose–Einstein statistics, and the structure is frozen at every temperature. Anharmonicity, the long free paths of sound waves, any electrons' heat and a film's interfaces are left out.", "known_error": "It usually reads low, and it failed its check on films. For about 55 bulk oxide glasses at room temperature, it gave a median 0.8 of the measured value, and 0.65 to 1.1 for eight in ten. About a quarter of those were measured as diffusivities, which we multiplied by our own heat capacities. For 19 oxide and nitride films the median was 0.8 too, but that range was 0.5 to 1.6, and it predicted the changes between one laboratory's films no better than assuming none. In–Zn and In–Ga–Zn oxides read 0.45 to 0.75, and no oxide of Hf or Zr could be checked. Other temperatures are nearly unchecked, and the cold values can be much lower still, as Si₃N₄'s was at 100 K.", "at_300_k_w_per_m_k": 0.981, "along_x_y_and_z_at_300_k_w_per_m_k": [1.01, 0.922, 1.01], "by_temperature_w_per_m_k": {"100 K": 0.47, "150 K": 0.664, "200 K": 0.805, "250 K": 0.907, "300 K": 0.981, "400 K": 1.08, "500 K": 1.13, "600 K": 1.16}}, "dielectric_response": {"method": "Perturbation theory in r²SCAN+rVV10 by our DFT code, on a shifted 2×2×2 mesh, with the ions' part from the harmonic modes at Γ. One soft mode can dominate that part in a cell.", "known_error": "These weren't themselves checked against measurements. In 356 oxide cells both constants were a median 2% above those of a method in VASP, whose static constant erred by about 25% against measured oxides. That one was 1.6 to 1.8 times too high for five of nine films with much La or Zr, and only 0.4 to 0.6 of the four highest measured constants, those of Nb₂O₅, SrTa₂O₆, LaLuO₃ and a bismuth borate.", "electronic_dielectric_constant": 4.32, "static_dielectric_constant": 15.6, "mean_born_charges_e": {"Ga": 3.23, "O": -2.26, "Ti": 4.68}}, "run_times": ["r²SCAN+rVV10 relaxation, perturbation theory with a field and Allen–Feldman sums in our DFT code (102 atoms): 585 s on 16 vCPUs (AMD EPYC)."]}